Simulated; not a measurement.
{"formula": "InGa2Ge2", "space_group": "I4/mmm", "property": "orbital make-up of the electronic states", "method": {"name": "r²SCAN, with Löwdin's projections of the states", "program": "our DFT code", "known_error": "In our tests on 61 crystals, our DFT code and VASP agreed within 0.05 eV on a centre and 1 point on a share nine times in ten, but another choice of orbitals often changes a share by 10 to 60% of itself, and typically moves a centre by 0.1 eV, or by 0.3 for an early metal's d and 0.7 for a metal's p."}, "notes": ["Our DFT code projects the states on free atoms' orbitals, made orthogonal by Löwdin's method, and our own script averages over energy, so counts and shares are approximate.", "A shell's centre is the mean energy of the middle 80% of its filled states, over all its element's atoms, and its marks are the means around their 10% and 90% points. Its count includes its share of the bonds, so a formally empty shell has one too.", "Energies are from the Fermi level, and states are counted down to −17 eV. A shell may have gaps between its marks, so its centre is a mean and needn't be a level. Weight in a distant band can pull a mark far out, and the centre too.", "Densities of states are of both spins, and are converged to about 5%, except beside narrow peaks and in dips. Those at the Fermi level are averaged over about 0.1 eV, so beside a steep edge they take in its tail.", "The rest of the states lies in shells that aren't named, such as most elements' outer s, or in no orbital, as between the atoms.", "These states are calculated without spin–orbit coupling, which would split In 5p."], "values": {"filled_shells": {"In 5s": {"electrons_per_atom": 1.6, "centre_eV": -4.03, "lower_mark_eV": -6.8, "upper_mark_eV": -1.3}, "In 5p": {"electrons_per_atom": 1.1, "centre_eV": -4.37, "lower_mark_eV": -11.0, "upper_mark_eV": -0.7}, "Ga 4s": {"electrons_per_atom": 1.2, "centre_eV": -5.85, "lower_mark_eV": -10.8, "upper_mark_eV": -1.5}, "Ga 4p": {"electrons_per_atom": 1.8, "centre_eV": -4.6, "lower_mark_eV": -10.3, "upper_mark_eV": -1.0}, "Ge 4s": {"electrons_per_atom": 1.3, "centre_eV": -8.62, "lower_mark_eV": -11.5, "upper_mark_eV": -3.5}, "Ge 4p": {"electrons_per_atom": 2.7, "centre_eV": -3.66, "lower_mark_eV": -8.1, "upper_mark_eV": -1.0}}, "states_at_the_fermi_level_per_eV_per_atom": 0.31, "mean_states_per_eV_per_atom_in_ranges_from_the_fermi_level": {"−1.5 to 0 eV": 0.34, "−0.3 to 0 eV": 0.26, "0 to 0.3 eV": 0.35, "0 to 1.5 eV": 0.38}, "shares_at_the_fermi_level_percent": {"Ga 4p": 26, "Ge 4p": 25, "In 5p": 19, "Ga 4s": 13, "Ge 4s": 8, "In 5s": 6, "the rest": 3}, "states_at_the_fermi_level_per_eV_per_atom_of_its_element": {"In 5s": 0.091, "In 5p": 0.3, "Ga 4s": 0.1, "Ga 4p": 0.21, "Ge 4s": 0.06, "Ge 4p": 0.2}}, "structure": {"cell": {"a": 4.631, "c": 9.96}, "sites": [["In", "2a", 0, 0, 0], ["Ga", "4d", 0, 0.5, 0.25], ["Ge", "4e", 0, 0, 0.3753]], "relaxed_in": "r²SCAN", "starting_structure": "a calculated one from the Alexandria database"}, "ground_state": {"method": "r²SCAN", "program": "our DFT code", "energy_above_hull_meV_per_atom": 141, "magnetic_order": "none"}, "notes_on_the_results": {"notes": ["Within 1.5 eV of the Fermi level the density of states, per eV and atom and averaged over about 0.1 eV, is highest (0.62) at the lower end of that range. Within 1.5 eV of the Fermi level it is lowest (0.22) at −0.40 eV."]}, "run_times": {"this_property": ["Our DFT code, r²SCAN single point with density of states (5 atoms, 9×9×9 k-mesh, 16×16×16 k-mesh for the density of states): 21 s on 4 vCPUs (AMD EPYC)."]}}